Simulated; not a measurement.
{"formula": "SrAu4Cd2", "space_group": "I4/mmm", "property": "optical response and colour of a metal", "method": {"name": "r²SCAN", "program": "dft", "known_error": "In our tests on 21 metals, its reflectance near 633 nm missed the measured one by 4 percentage points in the median, but by 19 to 28 in copper, TiN and AuAl₂, and in an earlier test by 38 in VN."}, "notes": ["The spectrum is that of independent particles, without local fields or spin–orbit coupling. The free electrons' damping isn't calculated, but taken as 0.1 eV. The transitions between bands are smeared by 0.1 eV, and their lifetimes, which would smooth peaks and dips, are left out.", "A reflectance is a flat surface's at normal incidence, and the colour is that of its mirror reflection in daylight. They and ε are means over polarisations. The film is free-standing and has that mean ε, and the sunlight is AM1.5G. The sphere is far smaller than the wavelength, and a value for a range is a mean over photon energy. The dip is the lowest clear local minimum from 390 to 750 nm, and its place is only rough.", "r²SCAN puts the filled d bands of Au too high, so any transitions from them begin too low, in a true metal by some tenths of an eV.", "The lowest plasmon is taken as the first energy at which ε₁ rises through zero with an ε₂ under 2, or under 5 if that zero is sharp."], "structure": {"cell": {"a": 7.252, "c": 5.608}, "sites": [["Sr", "2a", 0, 0, 0], ["Au", "8h", 0.3058, 0.3058, 0], ["Cd", "4d", 0, 0.5, 0.25]], "relaxed_in": "r²SCAN", "starting_structure": "a calculated one from the Materials Cloud three-dimensional crystals database, as copied in the data set Massive Atomic Diversity"}, "values": {"unscreened_plasma_energy_of_free_electrons_eV": 5.42, "least_unscreened_plasma_energy_over_polarisations_eV": 5.17, "polarisation_of_plasmon_and_onset": "none, as they are those of the mean ε", "lowest_plasmon_eV": null, "interband_onset_eV": null, "reflectance_percent": {"450 nm": 64, "550 nm": 74, "633 nm": 68, "650 nm": 67}, "permittivity_at_633_nm": {"ε1": -13, "ε2": 28}, "dip_in_reflectance": {"wavelength_nm": 720, "reflectance_percent": 63}, "interband_ε2": {"0.5 eV": 28, "0.75 eV": 30, "1 eV": 28, "1.25 eV": 29, "1.5 eV": 29, "2 eV": 27, "3 eV": 6.6, "5 eV": 3.9}, "plasmonic_quality_−ε1/ε2_at_633_nm": 0.45, "colour_CIELAB": {"L*": 88, "a*": -5, "b*": 6, "C*": 8}, "sunlight_absorbed_by_an_opaque_piece_percent": 33, "daylight_through_a_10_nm_film_percent": 22, "width_of_hyperbolic_range_eV": 0.0, "absorption_of_a_small_sphere_in_water_um2_per_um3": {"400 to 700 nm": 20, "700 to 1350 nm": 4.8}, "mean_interband_ε2_from_800_to_2500_nm": 29}, "ground_state": {"method": "r²SCAN", "program": "dft", "energy_above_hull_meV_per_atom": 0, "magnetic_order": "none"}, "notes_on_the_results": {"notes": ["The free electrons' plasma energy is 5.42 eV (5.5 across c and 5.2 along c). The mean ε₁ first rises through zero at 6.84 eV, but with an ε₂ of 2.7 that is too damped to count as a plasmon. With such a loss a zero counts only if its width is under a fifth of its energy, and this one's width is more than that energy. The mean ε has no plasmon up to 22 eV.", "The mean ε₂ of the transitions between bands is already over 1 at 0.3 eV, the lowest energy that is looked at, so no onset is given.", "At 633 nm, depending on the polarisation, it reflects 70% across c and 66% along c, a contrast of 4 points.", "The absorption of a small sphere of it in water has no strong, clear peak between 0.5 and 5 eV, but rises to 118 μm² per μm³ by 5 eV. The sphere's plasmon needs ε₁ near −3.5 and a small ε₂.", "From 7.67 eV to 8 eV, the highest that is looked at, ε₁ is negative for one polarisation and positive for another, and that is the widest of several such stretches. But to count as hyperbolic it has to be larger in size than ε₂ in both, and no such range is 0.05 eV wide. Within that stretch it comes nearest at 7.76 eV, where ε is −0.06 + 2.6i across c and 0.36 + 2.5i along c."]}, "run_times": {"this_property": ["r²SCAN single point with independent-particle optics (7 atoms, 8×8×8 k-mesh, 48 empty bands): 27 min on 4 vCPUs (AMD EPYC)."]}}